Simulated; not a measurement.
{"material": "amorphous Be₀.₇Mg₀.₃O₁ on GaN", "family": "amorphous insulators on GaN and silicon carbide", "design": {"channel": "GaN", "host": "Be", "guest": "Mg", "share": 0.3, "nitrogen": 0}, "what": "band alignment of amorphous Be₀.₇Mg₀.₃O₁ on GaN(0001)", "method": "The line-up is the mean of 10 stacks in r²SCAN, and the insulator's edges are the median of 6 vibrating cells in dielectric-dependent PBE0. All were quenched with the learned potential PET-MAD. The channel's edges are HSE06's, with spin–orbit coupling. The code is our DFT code, but for the channel's lattice and spin–orbit shift and the permittivity, which are VASP's. The interfaces are abrupt, with no interlayer. A stack has a gap if r²SCAN gives it over 0.3 eV at its one k-point. The others are averaged in, and the barriers are unsound if they are the majority. The optical permittivity is from r²SCAN in VASP.", "check_against_measurements": {"summary": "Barriers for holes were compared with 18 photoemission values from three groups, mostly of simple oxides on GaN. A change of insulator within one group's values was 0.63 eV off, against 1.03 eV for predicting no change, but among the metal oxides alone it was hardly better than predicting no change. Barriers for electrons failed the same check (1.6 eV off, no better than no change), and oxynitrides, the interface's own dipole and the other properties are unchecked.", "properties": {"barrier for holes": {"bar": "missed, with an error in a change of 0.63 eV, where 0.5 was allowed and predicting no change gives 1.03", "least_change_taken_as_resolved": "0.65 eV"}}, "failed": {"barrier for electrons": "an error in a change of 1.63 eV, against a bar of 0.50 and 1.60 for predicting no change"}}, "known_limit": "Against 12 measured cases on GaN and SiC, ten of this method's conduction edges were within about 0.8 eV, as often high as low. MgO's was about 3 eV too low, and that of an oxide of Al and Ti 1.5 eV too high. So a change in the barrier for electrons between insulators was no better than predicting none.", "caveats": ["By our own rule, a cell is partly crystallised if its cations' strongest Bragg peak is over half a perfect crystal's. Glassy ones have 0.15 to 0.4 of it, and some lie between.", "The hybrid's gaps of these glasses can miss those of real films by about 2 eV either way. Silica's is 9.9 eV against a measured 8.9 (Afanas'ev and Stesmans, 2000), and MgO's barriers on GaN are 2.3 eV for holes and 0.1 for electrons, against a measured 1.2 and 2.8 (Supardan and colleagues, 2019)."], "percent_of_stacks_with_a_gap": 100.0, "channel_gap_ev": 3.154, "values": {"electron_barrier_ev": 2.514, "hole_barrier_ev": 1.698, "insulator_gap_ev": 7.366, "density_g_cm3": 2.552, "optical_permittivity": 2.672}, "standard_errors_of_sampling": {"electron_barrier_ev": 0.12, "hole_barrier_ev": 0.112, "insulator_gap_ev": 0.062, "density_g_cm3": 0.031, "optical_permittivity": 0.019}, "partly_crystallised_but_counted_with_the_rest": {"stacks": "0 of 10", "cells_of_the_glass": "0 of 6"}, "definitions": "The barrier for holes is the channel's valence edge less the insulator's, and that for electrons is the insulator's conduction edge less the channel's. By our own rule, the glass's valence edge passes over one filled level for every 20 anions, which in oxides usually puts it 0.2 to 0.7 eV under the highest, and with nitrogen can put it further. Its conduction edge passes over up to as many empty levels that are spread over fewer than ten atoms.", "run_times": ["r²SCAN and HSE06 on the channel's crystal in our DFT code (4 atoms): 11 s on 16 vCPUs (Intel Xeon).", "melt, quench and vibrations of the glass with PET-MAD, 6 runs (146 atoms): 2,640 to 3,391 s each on 4 vCPUs (AMD EPYC).", "r²SCAN relaxation of the glass in our DFT code, 6 runs (146 atoms): 229 to 534 s each on 16 vCPUs (AMD EPYC, Intel Xeon).", "levels of the glass in our DFT code, once with HSE06 and twice with dielectric-dependent PBE0, 6 runs (146 atoms): 226 to 505 s each on 16 vCPUs (AMD EPYC, Intel Xeon).", "melt and quench of the insulator on the channel with PET-MAD, 10 runs (331 atoms): 996 to 1,962 s each on 16 vCPUs (AMD EPYC, Intel Xeon).", "r²SCAN relaxation of the stack in our DFT code, 10 runs (421 atoms): 362 to 646 s each on 16 vCPUs (AMD EPYC, Intel Xeon)."]}